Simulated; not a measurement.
{"series": "infrared bands: on several surfaces: SiMe₃(NC₄H₈) binds at X–H and loses Me as CH₄", "what_changes": "the surface", "about": "These values are gathered from the members' own records, and the series may have further members that aren't given here. A pair of members is compared in the methods that have both. The methods disagree on it if two put it in opposite orders, each by more than any stated margin, and it's otherwise too close to tell if one is within that margin. Signs are counted likewise. A percentage is null where the mean size is within the margin. Agreement between methods doesn't show that they're right.", "quantities": [{"quantity": "the harmonic wavenumber of the mean C–H stretch of CH₃ on M, after the step, in cm⁻¹", "methods_and_checks": ["Plane-wave PAW DFT on slabs in VASP 6.6.1, with each method's force constants at its own minimum, for the atoms around the named group alone. In the quantity's name, M stands for an added group's central atom, A for one of the face's own atoms other than C, N, O or a chalcogen, and Hal for a halogen. A mean is over r²SCAN+rVV10's modes of that motion, by our code's assignment, whatever their phase or intensity, so neither it nor a highest mode need be where a member's band peaks. The other methods' modes are matched to those. Anharmonicity, which these values lack, lowers a stretch of H by about 4%, or more if it's hydrogen-bonded. Against 27 measured bands of groups on oxides and nitrides, mostly as powders or films, r²SCAN+rVV10's wavenumbers (with anharmonicity for stretches of H, and otherwise harmonic) are a median 1.5% off, or 27 cm⁻¹, with 11 too high. 25 are within 6%, and the worst is 9% off. Of 24 differences of 20 cm⁻¹ or more between like bands, 19 have the right sign, and their median error is 60%. 2 more measured bands couldn't be matched with a calculated one. 1 hadn't finished, and couldn't turn the verdict. That missed our marks, which were a median of 2.5%, nine in ten within 6%, four signs in five, and differences to 50%."], "members": [{"member": "amorphous SiO₂ with 4.1 OH per nm²", "note": "Here it's the mean C–H stretch of CH₃ on Si.", "r²SCAN+rVV10": 3076.0, "rev-vdW-DF2": 2994.0}, {"member": "α-cristobalite SiO₂(101) with 4.9 single silanols per nm²", "note": "Here it's the mean C–H stretch of CH₃ on Si.", "r²SCAN+rVV10": 3073.0, "rev-vdW-DF2": 2990.0, "PBEsol": 3009.0}], "agreement": {"margin": 10.0, "all methods": {"on_each_member's_sign": {"agree": 2, "disagree": 0}, "on_each_pair's_order": {"agree": 0, "disagree": 0, "too_close_to_tell": 1}}, "rev-vdW-DF2 against r²SCAN+rVV10": {"on_each_member's_sign": {"agree": 2, "disagree": 0}, "on_each_pair's_order": {"agree": 0, "disagree": 0, "too_close_to_tell": 1}, "mean_difference": -82.5, "mean_absolute_difference_as_percent_of_the_mean_size": 2.7, "mean_absolute_difference_in_changes_between_members_as_percent_of_their_mean_size": null}}}, {"quantity": "the harmonic wavenumber of the mean C–H stretch of CH₂ on two C, after the step, in cm⁻¹", "methods_and_checks": ["Plane-wave PAW DFT on slabs in VASP 6.6.1, with each method's force constants at its own minimum, for the atoms around the named group alone. In the quantity's name, M stands for an added group's central atom, A for one of the face's own atoms other than C, N, O or a chalcogen, and Hal for a halogen. A mean is over r²SCAN+rVV10's modes of that motion, by our code's assignment, whatever their phase or intensity, so neither it nor a highest mode need be where a member's band peaks. The other methods' modes are matched to those. Anharmonicity, which these values lack, lowers a stretch of H by about 4%, or more if it's hydrogen-bonded. Against 27 measured bands of groups on oxides and nitrides, mostly as powders or films, r²SCAN+rVV10's wavenumbers (with anharmonicity for stretches of H, and otherwise harmonic) are a median 1.5% off, or 27 cm⁻¹, with 11 too high. 25 are within 6%, and the worst is 9% off. Of 24 differences of 20 cm⁻¹ or more between like bands, 19 have the right sign, and their median error is 60%. 2 more measured bands couldn't be matched with a calculated one. 1 hadn't finished, and couldn't turn the verdict. That missed our marks, which were a median of 2.5%, nine in ten within 6%, four signs in five, and differences to 50%."], "members": [{"member": "amorphous SiO₂ with 4.1 OH per nm²", "r²SCAN+rVV10": 3065.0, "rev-vdW-DF2": 2983.0}, {"member": "α-cristobalite SiO₂(101) with 4.9 single silanols per nm²", "r²SCAN+rVV10": 3077.0, "rev-vdW-DF2": 2993.0, "PBEsol": 3009.0}], "agreement": {"margin": 10.0, "all methods": {"on_each_member's_sign": {"agree": 2, "disagree": 0}, "on_each_pair's_order": {"agree": 0, "disagree": 0, "too_close_to_tell": 1}}, "rev-vdW-DF2 against r²SCAN+rVV10": {"on_each_member's_sign": {"agree": 2, "disagree": 0}, "on_each_pair's_order": {"agree": 0, "disagree": 0, "too_close_to_tell": 1}, "mean_difference": -83.0, "mean_absolute_difference_as_percent_of_the_mean_size": 2.7, "mean_absolute_difference_in_changes_between_members_as_percent_of_their_mean_size": 16.7}}}, {"quantity": "the harmonic wavenumber of the mean C–H stretch of CH₂ on C and N, after the step, in cm⁻¹", "methods_and_checks": ["Plane-wave PAW DFT on slabs in VASP 6.6.1, with each method's force constants at its own minimum, for the atoms around the named group alone. In the quantity's name, M stands for an added group's central atom, A for one of the face's own atoms other than C, N, O or a chalcogen, and Hal for a halogen. A mean is over r²SCAN+rVV10's modes of that motion, by our code's assignment, whatever their phase or intensity, so neither it nor a highest mode need be where a member's band peaks. The other methods' modes are matched to those. Anharmonicity, which these values lack, lowers a stretch of H by about 4%, or more if it's hydrogen-bonded. Against 27 measured bands of groups on oxides and nitrides, mostly as powders or films, r²SCAN+rVV10's wavenumbers (with anharmonicity for stretches of H, and otherwise harmonic) are a median 1.5% off, or 27 cm⁻¹, with 11 too high. 25 are within 6%, and the worst is 9% off. Of 24 differences of 20 cm⁻¹ or more between like bands, 19 have the right sign, and their median error is 60%. 2 more measured bands couldn't be matched with a calculated one. 1 hadn't finished, and couldn't turn the verdict. That missed our marks, which were a median of 2.5%, nine in ten within 6%, four signs in five, and differences to 50%."], "members": [{"member": "amorphous SiO₂ with 4.1 OH per nm²", "r²SCAN+rVV10": 3040.0, "rev-vdW-DF2": 2960.0}, {"member": "α-cristobalite SiO₂(101) with 4.9 single silanols per nm²", "r²SCAN+rVV10": 3026.0, "rev-vdW-DF2": 2943.0, "PBEsol": 2958.0}], "agreement": {"margin": 10.0, "all methods": {"on_each_member's_sign": {"agree": 2, "disagree": 0}, "on_each_pair's_order": {"agree": 1, "disagree": 0}}, "rev-vdW-DF2 against r²SCAN+rVV10": {"on_each_member's_sign": {"agree": 2, "disagree": 0}, "on_each_pair's_order": {"agree": 1, "disagree": 0}, "mean_difference": -81.5, "mean_absolute_difference_as_percent_of_the_mean_size": 2.7, "mean_absolute_difference_in_changes_between_members_as_percent_of_their_mean_size": 21.4}}}, {"quantity": "the harmonic wavenumber of the mean scissor of CH₂ on two C, after the step, in cm⁻¹", "methods_and_checks": ["Plane-wave PAW DFT on slabs in VASP 6.6.1, with each method's force constants at its own minimum, for the atoms around the named group alone. In the quantity's name, M stands for an added group's central atom, A for one of the face's own atoms other than C, N, O or a chalcogen, and Hal for a halogen. A mean is over r²SCAN+rVV10's modes of that motion, by our code's assignment, whatever their phase or intensity, so neither it nor a highest mode need be where a member's band peaks. The other methods' modes are matched to those. Anharmonicity, which these values lack, lowers a stretch of H by about 4%, or more if it's hydrogen-bonded. Against 27 measured bands of groups on oxides and nitrides, mostly as powders or films, r²SCAN+rVV10's wavenumbers (with anharmonicity for stretches of H, and otherwise harmonic) are a median 1.5% off, or 27 cm⁻¹, with 11 too high. 25 are within 6%, and the worst is 9% off. Of 24 differences of 20 cm⁻¹ or more between like bands, 19 have the right sign, and their median error is 60%. 2 more measured bands couldn't be matched with a calculated one. 1 hadn't finished, and couldn't turn the verdict. That missed our marks, which were a median of 2.5%, nine in ten within 6%, four signs in five, and differences to 50%."], "members": [{"member": "amorphous SiO₂ with 4.1 OH per nm²", "r²SCAN+rVV10": 1481.0, "rev-vdW-DF2": 1440.0}, {"member": "α-cristobalite SiO₂(101) with 4.9 single silanols per nm²", "r²SCAN+rVV10": 1486.0, "rev-vdW-DF2": 1443.0, "PBEsol": 1421.0}], "agreement": {"margin": 10.0, "all methods": {"on_each_member's_sign": {"agree": 2, "disagree": 0}, "on_each_pair's_order": {"agree": 0, "disagree": 0, "too_close_to_tell": 1}}, "rev-vdW-DF2 against r²SCAN+rVV10": {"on_each_member's_sign": {"agree": 2, "disagree": 0}, "on_each_pair's_order": {"agree": 0, "disagree": 0, "too_close_to_tell": 1}, "mean_difference": -42.0, "mean_absolute_difference_as_percent_of_the_mean_size": 2.8, "mean_absolute_difference_in_changes_between_members_as_percent_of_their_mean_size": null}}}, {"quantity": "the harmonic wavenumber of the mean scissor of CH₂ on C and N, after the step, in cm⁻¹", "methods_and_checks": ["Plane-wave PAW DFT on slabs in VASP 6.6.1, with each method's force constants at its own minimum, for the atoms around the named group alone. In the quantity's name, M stands for an added group's central atom, A for one of the face's own atoms other than C, N, O or a chalcogen, and Hal for a halogen. A mean is over r²SCAN+rVV10's modes of that motion, by our code's assignment, whatever their phase or intensity, so neither it nor a highest mode need be where a member's band peaks. The other methods' modes are matched to those. Anharmonicity, which these values lack, lowers a stretch of H by about 4%, or more if it's hydrogen-bonded. Against 27 measured bands of groups on oxides and nitrides, mostly as powders or films, r²SCAN+rVV10's wavenumbers (with anharmonicity for stretches of H, and otherwise harmonic) are a median 1.5% off, or 27 cm⁻¹, with 11 too high. 25 are within 6%, and the worst is 9% off. Of 24 differences of 20 cm⁻¹ or more between like bands, 19 have the right sign, and their median error is 60%. 2 more measured bands couldn't be matched with a calculated one. 1 hadn't finished, and couldn't turn the verdict. That missed our marks, which were a median of 2.5%, nine in ten within 6%, four signs in five, and differences to 50%."], "members": [{"member": "amorphous SiO₂ with 4.1 OH per nm²", "r²SCAN+rVV10": 1501.0, "rev-vdW-DF2": 1459.0}, {"member": "α-cristobalite SiO₂(101) with 4.9 single silanols per nm²", "r²SCAN+rVV10": 1496.0, "rev-vdW-DF2": 1453.0, "PBEsol": 1431.0}], "agreement": {"margin": 10.0, "all methods": {"on_each_member's_sign": {"agree": 2, "disagree": 0}, "on_each_pair's_order": {"agree": 0, "disagree": 0, "too_close_to_tell": 1}}, "rev-vdW-DF2 against r²SCAN+rVV10": {"on_each_member's_sign": {"agree": 2, "disagree": 0}, "on_each_pair's_order": {"agree": 0, "disagree": 0, "too_close_to_tell": 1}, "mean_difference": -42.5, "mean_absolute_difference_as_percent_of_the_mean_size": 2.8, "mean_absolute_difference_in_changes_between_members_as_percent_of_their_mean_size": null}}}, {"quantity": "the harmonic wavenumber of the highest heavy-atom stretch of O on A and M, after the step, in cm⁻¹", "methods_and_checks": ["Plane-wave PAW DFT on slabs in VASP 6.6.1, with each method's force constants at its own minimum, for the atoms around the named group alone. In the quantity's name, M stands for an added group's central atom, A for one of the face's own atoms other than C, N, O or a chalcogen, and Hal for a halogen. A mean is over r²SCAN+rVV10's modes of that motion, by our code's assignment, whatever their phase or intensity, so neither it nor a highest mode need be where a member's band peaks. The other methods' modes are matched to those. Anharmonicity, which these values lack, lowers a stretch of H by about 4%, or more if it's hydrogen-bonded. Against 27 measured bands of groups on oxides and nitrides, mostly as powders or films, r²SCAN+rVV10's wavenumbers (with anharmonicity for stretches of H, and otherwise harmonic) are a median 1.5% off, or 27 cm⁻¹, with 11 too high. 25 are within 6%, and the worst is 9% off. Of 24 differences of 20 cm⁻¹ or more between like bands, 19 have the right sign, and their median error is 60%. 2 more measured bands couldn't be matched with a calculated one. 1 hadn't finished, and couldn't turn the verdict. That missed our marks, which were a median of 2.5%, nine in ten within 6%, four signs in five, and differences to 50%."], "members": [{"member": "amorphous SiO₂ with 4.1 OH per nm²", "note": "Here it's the highest heavy-atom stretch of O on two Si.", "r²SCAN+rVV10": 1133.0, "rev-vdW-DF2": 1093.0}, {"member": "α-cristobalite SiO₂(101) with 4.9 single silanols per nm²", "note": "Here it's the highest heavy-atom stretch of O on two Si.", "r²SCAN+rVV10": 1123.0, "rev-vdW-DF2": 1079.0, "PBEsol": 1089.0}], "agreement": {"margin": 10.0, "all methods": {"on_each_member's_sign": {"agree": 2, "disagree": 0}, "on_each_pair's_order": {"agree": 0, "disagree": 0, "too_close_to_tell": 1}}, "rev-vdW-DF2 against r²SCAN+rVV10": {"on_each_member's_sign": {"agree": 2, "disagree": 0}, "on_each_pair's_order": {"agree": 0, "disagree": 0, "too_close_to_tell": 1}, "mean_difference": -42.0, "mean_absolute_difference_as_percent_of_the_mean_size": 3.7, "mean_absolute_difference_in_changes_between_members_as_percent_of_their_mean_size": null}}}, {"quantity": "the harmonic wavenumber of the mean umbrella of CH₃ on M, after the step, in cm⁻¹", "methods_and_checks": ["Plane-wave PAW DFT on slabs in VASP 6.6.1, with each method's force constants at its own minimum, for the atoms around the named group alone. In the quantity's name, M stands for an added group's central atom, A for one of the face's own atoms other than C, N, O or a chalcogen, and Hal for a halogen. A mean is over r²SCAN+rVV10's modes of that motion, by our code's assignment, whatever their phase or intensity, so neither it nor a highest mode need be where a member's band peaks. The other methods' modes are matched to those. Anharmonicity, which these values lack, lowers a stretch of H by about 4%, or more if it's hydrogen-bonded. Against 27 measured bands of groups on oxides and nitrides, mostly as powders or films, r²SCAN+rVV10's wavenumbers (with anharmonicity for stretches of H, and otherwise harmonic) are a median 1.5% off, or 27 cm⁻¹, with 11 too high. 25 are within 6%, and the worst is 9% off. Of 24 differences of 20 cm⁻¹ or more between like bands, 19 have the right sign, and their median error is 60%. 2 more measured bands couldn't be matched with a calculated one. 1 hadn't finished, and couldn't turn the verdict. That missed our marks, which were a median of 2.5%, nine in ten within 6%, four signs in five, and differences to 50%."], "members": [{"member": "amorphous SiO₂ with 4.1 OH per nm²", "note": "Here it's the mean umbrella of CH₃ on Si.", "r²SCAN+rVV10": 1277.0, "rev-vdW-DF2": 1246.0}, {"member": "α-cristobalite SiO₂(101) with 4.9 single silanols per nm²", "note": "Here it's the mean umbrella of CH₃ on Si.", "r²SCAN+rVV10": 1275.0, "rev-vdW-DF2": 1248.0, "PBEsol": 1222.0}], "agreement": {"margin": 10.0, "all methods": {"on_each_member's_sign": {"agree": 2, "disagree": 0}, "on_each_pair's_order": {"agree": 0, "disagree": 0, "too_close_to_tell": 1}}, "rev-vdW-DF2 against r²SCAN+rVV10": {"on_each_member's_sign": {"agree": 2, "disagree": 0}, "on_each_pair's_order": {"agree": 0, "disagree": 0, "too_close_to_tell": 1}, "mean_difference": -29.0, "mean_absolute_difference_as_percent_of_the_mean_size": 2.3, "mean_absolute_difference_in_changes_between_members_as_percent_of_their_mean_size": null}}}]}